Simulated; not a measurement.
{"series": "Al in the voids of amorphous compounds that are half Ta", "what_changes": "the other half", "about": "These values are gathered from the members' own records, and the series may have further members that aren't given here. A pair of members is compared in the methods that have both. The methods disagree on it if two put it in opposite orders, each by more than any stated margin, and it's otherwise too close to tell if one is within that margin. Signs are counted likewise. A percentage is null where the mean size is within the margin. Agreement between methods doesn't show that they're right.", "quantities": [{"quantity": "the mean solution energy of an extra atom that was put into a void, against its element, in eV", "methods_and_checks": ["Plane-wave PAW DFT, on paths that a learned potential proposed, in cells of 100 to 120 atoms that learned potentials quenched. The other methods are single points on them, and PBEsol's and RPBE's are scaled to their own volumes. This missed its check. It rests on three loose measurements of Cu's activation energy, with a mark of 25% on average. The last probably includes the energy of solution, and our mean top over the element is 58% under it. We found no value that we could use for amorphous Ta–N, Ta–Si–N, Ti–Si–N, W–N or a carbide. In 32 scored cases in metallic glasses the same barrier was on average 53% off, and too low in all. So these single hops' barriers and rates shouldn't be taken for those of long-range diffusion. No solution energy was checked. Sites differ, so in nitrides and carbides a case's mean solution energy has a standard error of about 0.24 eV (34% of its typical size), and its mean barrier one of 0.23 eV (18%). In other hosts those are 0.16 eV (26%) and 0.18 eV (16%)."], "members": [{"member": "amorphous TaC", "note": "Its record has doubts on 2 of 6 places.", "r²SCAN": -0.37, "PBEsol": -0.75, "RPBE": -0.33}, {"member": "amorphous Ta₅₀C₂₅N₂₅", "note": "Its record has doubts on 2 of 6 places.", "r²SCAN": 0.1, "PBEsol": -0.11, "RPBE": 0.18}, {"member": "amorphous TaN", "note": "Its record has doubts on 3 of 6 places.", "r²SCAN": 0.57, "PBEsol": 0.31, "RPBE": 0.75}, {"member": "amorphous Ta₅₀N₃₂O₁₈", "note": "Its record has doubts on 1 of 6 places.", "r²SCAN": -0.21, "PBEsol": -0.23, "RPBE": 0.32}], "agreement": {"margin": 0.05, "all methods": {"on_each_member's_sign": {"agree": 2, "disagree": 2}, "on_each_pair's_order": {"agree": 5, "disagree": 1}}, "PBEsol against r²SCAN": {"on_each_member's_sign": {"agree": 3, "disagree": 1}, "on_each_pair's_order": {"agree": 6, "disagree": 0}, "mean_difference": -0.217, "mean_absolute_difference_as_percent_of_the_mean_size": 69.6, "mean_absolute_difference_in_changes_between_members_as_percent_of_their_mean_size": 36.1}, "RPBE against r²SCAN": {"on_each_member's_sign": {"agree": 3, "disagree": 1}, "on_each_pair's_order": {"agree": 5, "disagree": 1}, "mean_difference": 0.208, "mean_absolute_difference_as_percent_of_the_mean_size": 66.4, "mean_absolute_difference_in_changes_between_members_as_percent_of_their_mean_size": 50.2}}}, {"quantity": "the mean barrier of the lowest single hop that was found from where it came to rest, in eV", "methods_and_checks": ["Plane-wave PAW DFT, on paths that a learned potential proposed, in cells of 100 to 120 atoms that learned potentials quenched. The other methods are single points on them, and PBEsol's and RPBE's are scaled to their own volumes. This missed its check. It rests on three loose measurements of Cu's activation energy, with a mark of 25% on average. The last probably includes the energy of solution, and our mean top over the element is 58% under it. We found no value that we could use for amorphous Ta–N, Ta–Si–N, Ti–Si–N, W–N or a carbide. In 32 scored cases in metallic glasses the same barrier was on average 53% off, and too low in all. So these single hops' barriers and rates shouldn't be taken for those of long-range diffusion. No solution energy was checked. Sites differ, so in nitrides and carbides a case's mean solution energy has a standard error of about 0.24 eV (34% of its typical size), and its mean barrier one of 0.23 eV (18%). In other hosts those are 0.16 eV (26%) and 0.18 eV (16%)."], "members": [{"member": "amorphous TaC", "note": "Its record has doubts on 2 of 6 places.", "r²SCAN": 1.78, "PBEsol": 1.79, "RPBE": 1.68}, {"member": "amorphous Ta₅₀C₂₅N₂₅", "note": "Its record has doubts on 2 of 6 places.", "r²SCAN": 1.87, "PBEsol": 1.78, "RPBE": 1.69}, {"member": "amorphous TaN", "note": "Its record has doubts on 3 of 6 places.", "r²SCAN": 1.31, "PBEsol": 1.25, "RPBE": 1.16}, {"member": "amorphous Ta₅₀N₃₂O₁₈", "note": "Its record has doubts on 1 of 6 places.", "r²SCAN": 0.97, "PBEsol": 0.85, "RPBE": 0.77}], "agreement": {"margin": 0.05, "all methods": {"on_each_member's_sign": {"agree": 4, "disagree": 0}, "on_each_pair's_order": {"agree": 5, "disagree": 0, "too_close_to_tell": 1}}, "PBEsol against r²SCAN": {"on_each_member's_sign": {"agree": 4, "disagree": 0}, "on_each_pair's_order": {"agree": 5, "disagree": 0, "too_close_to_tell": 1}, "mean_difference": -0.065, "mean_absolute_difference_as_percent_of_the_mean_size": 4.7, "mean_absolute_difference_in_changes_between_members_as_percent_of_their_mean_size": 13.2}, "RPBE against r²SCAN": {"on_each_member's_sign": {"agree": 4, "disagree": 0}, "on_each_pair's_order": {"agree": 5, "disagree": 0, "too_close_to_tell": 1}, "mean_difference": -0.158, "mean_absolute_difference_as_percent_of_the_mean_size": 10.6, "mean_absolute_difference_in_changes_between_members_as_percent_of_their_mean_size": 10.4}}}, {"quantity": "the mean energy at that hop's top, against the guest's element, in eV", "methods_and_checks": ["Plane-wave PAW DFT, on paths that a learned potential proposed, in cells of 100 to 120 atoms that learned potentials quenched. The other methods are single points on them, and PBEsol's and RPBE's are scaled to their own volumes. This missed its check. It rests on three loose measurements of Cu's activation energy, with a mark of 25% on average. The last probably includes the energy of solution, and our mean top over the element is 58% under it. We found no value that we could use for amorphous Ta–N, Ta–Si–N, Ti–Si–N, W–N or a carbide. In 32 scored cases in metallic glasses the same barrier was on average 53% off, and too low in all. So these single hops' barriers and rates shouldn't be taken for those of long-range diffusion. No solution energy was checked. Sites differ, so in nitrides and carbides a case's mean solution energy has a standard error of about 0.24 eV (34% of its typical size), and its mean barrier one of 0.23 eV (18%). In other hosts those are 0.16 eV (26%) and 0.18 eV (16%)."], "members": [{"member": "amorphous TaC", "note": "Its record has doubts on 2 of 6 places.", "r²SCAN": 1.4, "PBEsol": 1.05, "RPBE": 1.36}, {"member": "amorphous Ta₅₀C₂₅N₂₅", "note": "Its record has doubts on 2 of 6 places.", "r²SCAN": 1.97, "PBEsol": 1.67, "RPBE": 1.87}, {"member": "amorphous TaN", "note": "Its record has doubts on 3 of 6 places.", "r²SCAN": 1.89, "PBEsol": 1.56, "RPBE": 1.91}, {"member": "amorphous Ta₅₀N₃₂O₁₈", "note": "Its record has doubts on 1 of 6 places.", "r²SCAN": 0.75, "PBEsol": 0.62, "RPBE": 1.09}], "agreement": {"margin": 0.05, "all methods": {"on_each_member's_sign": {"agree": 4, "disagree": 0}, "on_each_pair's_order": {"agree": 5, "disagree": 0, "too_close_to_tell": 1}}, "PBEsol against r²SCAN": {"on_each_member's_sign": {"agree": 4, "disagree": 0}, "on_each_pair's_order": {"agree": 6, "disagree": 0}, "mean_difference": -0.277, "mean_absolute_difference_as_percent_of_the_mean_size": 18.5, "mean_absolute_difference_in_changes_between_members_as_percent_of_their_mean_size": 16.6}, "RPBE against r²SCAN": {"on_each_member's_sign": {"agree": 4, "disagree": 0}, "on_each_pair's_order": {"agree": 5, "disagree": 0, "too_close_to_tell": 1}, "mean_difference": 0.055, "mean_absolute_difference_as_percent_of_the_mean_size": 8.3, "mean_absolute_difference_in_changes_between_members_as_percent_of_their_mean_size": 33.3}}}]}